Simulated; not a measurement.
{"series": "Loss of iBu from M(iBu)4 as a radical, in the gas", "what_changes": "the central atom, M", "about": "These values are gathered from the members' own records, and the series may have further members that aren't given here. A pair of members is compared in the methods that have both. The methods disagree on it if two put it in opposite orders, each by more than any stated margin, and it's otherwise too close to tell if one is within that margin. Signs are counted likewise. A percentage is null where the mean size is within the margin. Agreement between methods doesn't show that they're right.", "quantities": [{"quantity": "the reaction's enthalpy at 298 K, in kJ/mol", "methods_and_checks": [{"for": ["Ti(iBu)4", "Zr(iBu)4", "Hf(iBu)4", "V(iBu)4"], "about": "Single points, in Gaussian bases, on PBE0-D3(BJ) structures, with shared vibrational and spin–orbit terms. CCSD(T) is in a triple-zeta basis, with MP2's correction to quadruple zeta. A member may never have been made. The check that follows covers only the members that are marked as within it. On 30 measured transition metals' bond enthalpies (nearly all to F, Cl or methyl, and none of them to Zr or Hf), ωB97M-V is off by a mean of 18 kJ/mol (4.8%), and passes the marks that were set beforehand."}, {"for": ["Si(iBu)4", "Ge(iBu)4", "Sn(iBu)4"], "about": "Single points, in Gaussian bases, on PBE0-D3(BJ) structures, with shared vibrational and spin–orbit terms. CCSD(T) is in a triple-zeta basis, with MP2's correction to quadruple zeta. A member may never have been made. The check that follows covers only the members that are marked as within it. On 36 measured main-group bond enthalpies (nearly all to H, halogens or alkyls, and none of them to Ga or In), ωB97M-V is off by a mean of 10 kJ/mol (3.1%), and passes the marks that were set beforehand."}], "members": [{"member": "Ti(iBu)4", "note": "It's within the check.", "ωB97M-V": 248.5, "PBE0-D3(BJ)": 243.6, "r²SCAN-D4": 248.3, "ωB97M(2)": 257.5}, {"member": "Zr(iBu)4", "ωB97M-V": 306.1, "PBE0-D3(BJ)": 290.0, "r²SCAN-D4": 277.9, "ωB97M(2)": 305.4}, {"member": "Hf(iBu)4", "ωB97M-V": 334.7, "PBE0-D3(BJ)": 315.1, "r²SCAN-D4": 304.3, "ωB97M(2)": 334.6}, {"member": "V(iBu)4", "note": "It's within the check.", "ωB97M-V": 180.9, "PBE0-D3(BJ)": 177.9, "r²SCAN-D4": 181.5, "ωB97M(2)": 196.0}, {"member": "Si(iBu)4", "note": "It's within the check.", "ωB97M-V": 379.5, "PBE0-D3(BJ)": 348.4, "r²SCAN-D4": 329.9, "ωB97M(2)": 374.4}, {"member": "Ge(iBu)4", "note": "It's within the check.", "ωB97M-V": 327.8, "PBE0-D3(BJ)": 311.7, "r²SCAN-D4": 293.5, "ωB97M(2)": 332.7}, {"member": "Sn(iBu)4", "note": "It's within the check.", "ωB97M-V": 285.5, "PBE0-D3(BJ)": 270.2, "r²SCAN-D4": 250.0, "ωB97M(2)": 289.7}], "agreement": {"margin": 4.0, "all methods": {"on_each_member's_sign": {"agree": 7, "disagree": 0}, "on_each_pair's_order": {"agree": 19, "disagree": 0, "too_close_to_tell": 2}}, "PBE0-D3(BJ) against ωB97M-V": {"on_each_member's_sign": {"agree": 7, "disagree": 0}, "on_each_pair's_order": {"agree": 20, "disagree": 0, "too_close_to_tell": 1}, "mean_difference": -15.2, "mean_absolute_difference_as_percent_of_the_mean_size": 5.1, "mean_absolute_difference_in_changes_between_members_as_percent_of_their_mean_size": 14.1}, "r²SCAN-D4 against ωB97M-V": {"on_each_member's_sign": {"agree": 7, "disagree": 0}, "on_each_pair's_order": {"agree": 20, "disagree": 0, "too_close_to_tell": 1}, "mean_difference": -25.4, "mean_absolute_difference_as_percent_of_the_mean_size": 8.7, "mean_absolute_difference_in_changes_between_members_as_percent_of_their_mean_size": 28.0}, "ωB97M(2) against ωB97M-V": {"on_each_member's_sign": {"agree": 7, "disagree": 0}, "on_each_pair's_order": {"agree": 20, "disagree": 0, "too_close_to_tell": 1}, "mean_difference": 3.9, "mean_absolute_difference_as_percent_of_the_mean_size": 1.9, "mean_absolute_difference_in_changes_between_members_as_percent_of_their_mean_size": 10.5}}}, {"quantity": "the length of the bond that breaks, in Å", "methods_and_checks": ["Relaxed in PBE0-D3(BJ), in the DFT code. On 33 measured gas-phase bond lengths, PBE0-D3(BJ) is off by a mean of 0.009 Å (0.5%), and passes the marks that were set beforehand."], "members": [{"member": "Ti(iBu)4", "PBE0-D3(BJ)": 2.075}, {"member": "Zr(iBu)4", "PBE0-D3(BJ)": 2.228}, {"member": "Hf(iBu)4", "PBE0-D3(BJ)": 2.21}, {"member": "V(iBu)4", "PBE0-D3(BJ)": 2.023}, {"member": "Si(iBu)4", "PBE0-D3(BJ)": 1.893}, {"member": "Ge(iBu)4", "PBE0-D3(BJ)": 1.971}, {"member": "Sn(iBu)4", "PBE0-D3(BJ)": 2.166}]}]}